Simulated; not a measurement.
{"formula": "Al3TiN4", "space_group": "Pm-3m", "property": "magnetic ground state among collinear orders", "method": {"name": "r²SCAN", "program": "dft", "known_error": "On metals with no moment on V to Ni or in an f shell in our tests, it told rightly whether a magnet has a net moment or is an antiferromagnet in 4 of 7, gave moments to 7 of 18 that have no magnetic order, and made weak magnets' moments several times too large. Its competing phases and elements may have used one too. Put on one zero, their energies agreed within 0.13 meV per atom in nine of ten, but about one magnetic run in fifty ended in another state."}, "notes": ["The moments are spins alone, and a site's is that within a sphere whose radius is about 0.4 of its atom's shortest bond.", "The polarisation is averaged over about 0.1 eV."], "caution": "Some of these results are doubtful; see the notes after them.", "values": {"magnetic_order": "ferromagnetic", "kind_of_order_is_decided_in_this_method": false, "net_moment_μB_per_formula_unit": 0.22, "magnetisation_T": 0.037, "site_moments_μB": {"Ti": 0.14}, "spin_polarisation_at_fermi_level_percent": 8, "list_of_orders": [{"order": "parallel spins", "energy_meV_per_magnetic_atom": -3.5}, {"order": "no moments", "energy_meV_per_magnetic_atom": 0}]}, "structure": {"cell": {"a": 4.109}, "sites": [["Al", "3c", 0, 0.5, 0.5], ["Ti", "1a", 0, 0, 0], ["N", "1b", 0.5, 0.5, 0.5], ["N", "3d", 0.5, 0, 0]], "relaxed_in": "r²SCAN", "starting_structure": "an ordered model of a disordered alloy, made by putting other elements into a structure from the Materials Project or the Crystallography Open Database and relaxing it with the learned potential PET-OMat"}, "ground_state": {"method": "r²SCAN", "program": "dft", "energy_above_hull_meV_per_atom": 293}, "notes_on_the_results": {"notes": ["By their coarse meshes of k-points, the list's energies can be several meV off.", "The magnetic order is undecided, since the lowest states are too close to rank with confidence. The values are for one of them. The pairs that N bridges at over 140° are Ti–N–Ti at 4.11 Å (180°). DFT often gives a metal weak moments that the real one lacks, so this one's may not be real.", "This is the lowest state found from six collinear starts. The list's distances and energies, per Ti, are from rougher runs with fewer k-points, on the structure relaxed from parallel spins. With the full k-points, and relaxed only where that promised a gain, the best other state lies 1.2 meV per Ti higher."]}}